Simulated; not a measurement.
{"formula": "Pt2FeGa", "space_group": "P4/mmm", "property": "orbital make-up of the electronic states", "method": {"name": "r²SCAN, with Löwdin's projections of the states", "program": "our DFT code", "known_error": "In our tests on 61 crystals, our DFT code and VASP agreed within 0.05 eV on a centre and 1 point on a share nine times in ten, but another choice of orbitals often changes a share by 10 to 60% of itself, and typically moves a centre by 0.1 eV, or by 0.3 for an early metal's d and 0.7 for a metal's p."}, "notes": ["Our DFT code projects the states on free atoms' orbitals, made orthogonal by Löwdin's method, and our own script averages over energy, so counts and shares are approximate.", "A shell's centre is the mean energy of the middle 80% of its filled states, over all its element's atoms, and its marks are the means around their 10% and 90% points. Its count includes its share of the bonds, so a formally empty shell has one too.", "Energies are from the Fermi level, and states are counted down to −12 eV, or −17 for Ga 4s and Ga 4p. A shell may have gaps between its marks, so its centre is a mean and needn't be a level. Weight in a distant band can pull a mark far out, and the centre too.", "Densities of states are of both spins, and are converged to about 5%, except beside narrow peaks and in dips. Those at the Fermi level are averaged over about 0.1 eV, so beside a steep edge they take in its tail.", "The rest of the states lies in shells that aren't named, such as most elements' outer s, or in no orbital, as between the atoms. Most metals' empty p shells aren't projected on, so their neighbours' counts and shares take in part of that weight.", "These states are calculated without spin–orbit coupling, which would split Pt 5d.", "The remaining notes are on the crystal's structure and ground state.", "r²SCAN puts the magnetic metals Cr, Fe and Co too low in energy beside many of their compounds, so one that has been made can seem unstable, most of all where that element is among its competing phases.", "r²SCAN can give a metal moments that are too large, or that the real one lacks, and can choose the wrong order."], "structure": {"cell": {"a": 3.937, "c": 3.687}, "sites": [["Pt", "2e", 0, 0.5, 0.5], ["Fe", "1a", 0, 0, 0], ["Ga", "1c", 0.5, 0.5, 0]], "relaxed_in": "r²SCAN", "starting_structure": "a calculated one from the Open Quantum Materials Database"}, "values": {"filled_shells": {"Pt 5d": {"electrons_per_atom": 9.0, "centre_eV": -3.95, "lower_mark_eV": -6.2, "upper_mark_eV": -1.8}, "Fe 3d": {"electrons_per_atom": 6.5, "centre_eV": -3.34, "lower_mark_eV": -5.6, "upper_mark_eV": -0.7}, "Ga 4s": {"electrons_per_atom": 1.3, "centre_eV": -7.43, "lower_mark_eV": -10.1, "upper_mark_eV": -1.1}, "Ga 4p": {"electrons_per_atom": 2.4, "centre_eV": -4.84, "lower_mark_eV": -8.0, "upper_mark_eV": -1.2}}, "states_at_the_fermi_level_per_eV_per_atom": 0.49, "mean_states_per_eV_per_atom_in_ranges_from_the_fermi_level": {"−1.5 to 0 eV": 0.48, "−0.3 to 0 eV": 0.65, "0 to 0.3 eV": 0.47, "0 to 1.5 eV": 0.64}, "shares_at_the_fermi_level_percent": {"Fe 3d": 52, "Pt 5d": 26, "Ga 4p": 8, "Ga 4s": 5, "the rest": 9}, "states_at_the_fermi_level_per_eV_per_atom_of_its_element": {"Pt 5d": 0.26, "Fe 3d": 1.01, "Ga 4s": 0.11, "Ga 4p": 0.15}}, "ground_state": {"method": "r²SCAN", "program": "our DFT code", "energy_above_hull_meV_per_atom": 69, "magnetic_order": "antiferromagnetic"}, "notes_on_the_results": {"notes": ["Within 1.5 eV of the Fermi level the density of states, per eV and atom and averaged over about 0.1 eV, is highest (1.07) at +0.90 eV. Within 1.5 eV of the Fermi level it is lowest (0.31) at −0.80 eV."]}, "run_times": {"this_property": ["Our DFT code, r²SCAN single point with density of states (8 atoms, 490 k-points, 2,592-point k-mesh for the density of states, spin-polarised): 78 s on 16 vCPUs (Intel Xeon)."]}}